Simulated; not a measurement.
{"series": "on bare Pt(111): MoO₂Cl₂ loses one Cl after another, the first as it arrives from the gas", "what_changes": "the number of ligands already lost", "about": "These values are gathered from the members' own records, and the series may have further members that aren't given here. A pair of members is compared in the methods that have both. The methods disagree on it if two put it in opposite orders, each by more than any stated margin, and it's otherwise too close to tell if one is within that margin. Signs are counted likewise. A percentage is null where the mean size is within the margin. Agreement between methods doesn't show that they're right.", "quantities": [{"quantity": "the barrier from the lowest earlier minimum on the surface to the saddle, in eV", "methods_and_checks": [{"for": ["0"], "about": "Plane-wave PAW DFT on slabs in the DFT code, with no zero-point terms. A learned potential proposed the structures, r²SCAN+rVV10 converged them, and any other method is a single point on those. This sort of step missed our check against measurements. Against 10 barriers from the gas to the dissociation of H₂, CH₄ and NH₃ on elemental metals, derived from experiments, r²SCAN+rVV10 was off by 0.34 eV on average (55% of their mean size), and too low in 9. Of 24 differences over 0.3 eV between those cases, r²SCAN+rVV10 had the right sign in 24, and was off by 0.26 eV (35%) on average. Most of the references are for a rigid face, where ours relaxes. That of H₂ on Ru is on the way in from the gas, where ours is a later saddle. No precursor was checked. RPBE has no dispersion term, so can put a state that dispersion binds, as it does a large adsorbed molecule, far too high. The methods' agreement is therefore also counted without it."}, {"for": ["1"], "about": "Plane-wave PAW DFT on slabs in the DFT code, with no zero-point terms. A learned potential proposed the structures, r²SCAN+rVV10 converged them, and any other method is a single point on those. This sort of step hasn't been checked against measurements. Where 17 of our saddles' energies from the gas were set against experiments, mostly for small molecules on silicon and metals, r²SCAN+rVV10 was off by 0.38 eV on average (70% of their mean size), and too low in 16. On the same structures the error was 0.30 eV (55%) in rev-vdW-DF2, 0.28 eV (51%) in RPBE. RPBE has no dispersion term, so can put a state that dispersion binds, as it does a large adsorbed molecule, far too high. The methods' agreement is therefore also counted without it."}], "members": [{"member": "0", "note": "Its own record lists a doubt. Its path starts with one bond already parted, for which no saddle was located. Its saddle is very loose, or another motion's.", "r²SCAN+rVV10": 0.08, "rev-vdW-DF2": 0.07, "RPBE": 0.12}, {"member": "1", "note": "Its own record lists a doubt.", "r²SCAN+rVV10": 0.69, "rev-vdW-DF2": 0.66, "RPBE": 0.73}], "agreement": {"margin": 0.03, "all methods but RPBE": {"on_each_member's_sign": {"agree": 2, "disagree": 0}, "on_each_pair's_order": {"agree": 1, "disagree": 0}}, "all methods": {"on_each_member's_sign": {"agree": 2, "disagree": 0}, "on_each_pair's_order": {"agree": 1, "disagree": 0}}, "rev-vdW-DF2 against r²SCAN+rVV10": {"on_each_member's_sign": {"agree": 2, "disagree": 0}, "on_each_pair's_order": {"agree": 1, "disagree": 0}, "mean_difference": -0.02, "mean_absolute_difference_as_percent_of_the_mean_size": 5.2, "mean_absolute_difference_in_changes_between_members_as_percent_of_their_mean_size": 3.3}, "RPBE against r²SCAN+rVV10": {"on_each_member's_sign": {"agree": 2, "disagree": 0}, "on_each_pair's_order": {"agree": 1, "disagree": 0}, "mean_difference": 0.04, "mean_absolute_difference_as_percent_of_the_mean_size": 10.4, "mean_absolute_difference_in_changes_between_members_as_percent_of_their_mean_size": 0.0}}}, {"quantity": "the largest rise on the whole way from the reactants to the products, any desorption included, in eV", "methods_and_checks": [{"for": ["0"], "about": "Plane-wave PAW DFT on slabs in the DFT code, with no zero-point terms. A learned potential proposed the structures, r²SCAN+rVV10 converged them, and any other method is a single point on those. This sort of step missed our check against measurements. Against 10 barriers from the gas to the dissociation of H₂, CH₄ and NH₃ on elemental metals, derived from experiments, r²SCAN+rVV10 was off by 0.34 eV on average (55% of their mean size), and too low in 9. Of 24 differences over 0.3 eV between those cases, r²SCAN+rVV10 had the right sign in 24, and was off by 0.26 eV (35%) on average. Most of the references are for a rigid face, where ours relaxes. That of H₂ on Ru is on the way in from the gas, where ours is a later saddle. No precursor was checked. RPBE has no dispersion term, so can put a state that dispersion binds, as it does a large adsorbed molecule, far too high. The methods' agreement is therefore also counted without it."}, {"for": ["1"], "about": "Plane-wave PAW DFT on slabs in the DFT code, with no zero-point terms. A learned potential proposed the structures, r²SCAN+rVV10 converged them, and any other method is a single point on those. This sort of step hasn't been checked against measurements. Where 17 of our saddles' energies from the gas were set against experiments, mostly for small molecules on silicon and metals, r²SCAN+rVV10 was off by 0.38 eV on average (70% of their mean size), and too low in 16. On the same structures the error was 0.30 eV (55%) in rev-vdW-DF2, 0.28 eV (51%) in RPBE. RPBE has no dispersion term, so can put a state that dispersion binds, as it does a large adsorbed molecule, far too high. The methods' agreement is therefore also counted without it."}], "members": [{"member": "0", "note": "Its own record lists a doubt. Its path starts with one bond already parted, for which no saddle was located. Its saddle is very loose, or another motion's.", "r²SCAN+rVV10": 0.08, "rev-vdW-DF2": 0.07, "RPBE": 0.58}, {"member": "1", "note": "Its own record lists a doubt.", "r²SCAN+rVV10": 0.69, "rev-vdW-DF2": 0.66, "RPBE": 0.73}], "agreement": {"margin": 0.03, "all methods but RPBE": {"on_each_member's_sign": {"agree": 2, "disagree": 0}, "on_each_pair's_order": {"agree": 1, "disagree": 0}}, "all methods": {"on_each_member's_sign": {"agree": 2, "disagree": 0}, "on_each_pair's_order": {"agree": 1, "disagree": 0}}, "rev-vdW-DF2 against r²SCAN+rVV10": {"on_each_member's_sign": {"agree": 2, "disagree": 0}, "on_each_pair's_order": {"agree": 1, "disagree": 0}, "mean_difference": -0.02, "mean_absolute_difference_as_percent_of_the_mean_size": 5.2, "mean_absolute_difference_in_changes_between_members_as_percent_of_their_mean_size": 3.3}, "RPBE against r²SCAN+rVV10": {"on_each_member's_sign": {"agree": 2, "disagree": 0}, "on_each_pair's_order": {"agree": 1, "disagree": 0}, "mean_difference": 0.27, "mean_absolute_difference_as_percent_of_the_mean_size": 70.1, "mean_absolute_difference_in_changes_between_members_as_percent_of_their_mean_size": 75.4}}}, {"quantity": "the reaction energy, in eV", "methods_and_checks": [{"for": ["0"], "about": "Plane-wave PAW DFT on slabs in the DFT code, with no zero-point terms. A learned potential proposed the structures, r²SCAN+rVV10 converged them, and any other method is a single point on those. This sort of step missed our check against measurements. Against 10 barriers from the gas to the dissociation of H₂, CH₄ and NH₃ on elemental metals, derived from experiments, r²SCAN+rVV10 was off by 0.34 eV on average (55% of their mean size), and too low in 9. Of 24 differences over 0.3 eV between those cases, r²SCAN+rVV10 had the right sign in 24, and was off by 0.26 eV (35%) on average. Most of the references are for a rigid face, where ours relaxes. That of H₂ on Ru is on the way in from the gas, where ours is a later saddle. No precursor was checked. RPBE has no dispersion term, so can put a state that dispersion binds, as it does a large adsorbed molecule, far too high. The methods' agreement is therefore also counted without it."}, {"for": ["1"], "about": "Plane-wave PAW DFT on slabs in the DFT code, with no zero-point terms. A learned potential proposed the structures, r²SCAN+rVV10 converged them, and any other method is a single point on those. This sort of step hasn't been checked against measurements. Where 17 of our saddles' energies from the gas were set against experiments, mostly for small molecules on silicon and metals, r²SCAN+rVV10 was off by 0.38 eV on average (70% of their mean size), and too low in 16. On the same structures the error was 0.30 eV (55%) in rev-vdW-DF2, 0.28 eV (51%) in RPBE. RPBE has no dispersion term, so can put a state that dispersion binds, as it does a large adsorbed molecule, far too high. The methods' agreement is therefore also counted without it."}], "members": [{"member": "0", "note": "Its own record lists a doubt.", "r²SCAN+rVV10": -1.92, "rev-vdW-DF2": -1.35, "RPBE": 0.2}, {"member": "1", "note": "Its own record lists a doubt.", "r²SCAN+rVV10": 0.46, "rev-vdW-DF2": 0.52, "RPBE": 0.69}], "agreement": {"margin": 0.03, "all methods but RPBE": {"on_each_member's_sign": {"agree": 2, "disagree": 0}, "on_each_pair's_order": {"agree": 1, "disagree": 0}}, "all methods": {"on_each_member's_sign": {"agree": 1, "disagree": 1}, "on_each_pair's_order": {"agree": 1, "disagree": 0}}, "rev-vdW-DF2 against r²SCAN+rVV10": {"on_each_member's_sign": {"agree": 2, "disagree": 0}, "on_each_pair's_order": {"agree": 1, "disagree": 0}, "mean_difference": 0.315, "mean_absolute_difference_as_percent_of_the_mean_size": 26.5, "mean_absolute_difference_in_changes_between_members_as_percent_of_their_mean_size": 21.4}, "RPBE against r²SCAN+rVV10": {"on_each_member's_sign": {"agree": 1, "disagree": 1}, "on_each_pair's_order": {"agree": 1, "disagree": 0}, "mean_difference": 1.18, "mean_absolute_difference_as_percent_of_the_mean_size": 98.7, "mean_absolute_difference_in_changes_between_members_as_percent_of_their_mean_size": 79.4}}}]}